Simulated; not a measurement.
{"formula": "MnPtSn", "space_group": "F-43m", "property": "relaxed structure and ground state", "method": {"name": "r²SCAN", "program": "dft", "spin_orbit_shift_from": {"band gap": "r²SCAN+SOC", "formation energy": "r²SCAN+SOC"}, "in_general": "The crystal is relaxed with density functional theory in a plane-wave PAW code, using r²SCAN, a meta-GGA functional, with spin. DFT starts from a learned potential's guess (PET-MAD or PET-OMat) where that lies near the starting structure, and from the starting structure too where the guess goes far. A few collinear magnetic orders are tried wherever a moment survives, and the relaxation keeps the starting symmetry unless such an order lowers it. All this is at 0 K, for perfectly ordered crystals, without zero-point energy, spin–orbit coupling, a Hubbard U or long-range dispersion forces.", "caveats": ["Grey tin, the reference for Sn, really lies about 0.02 eV per atom below white tin, the metal (Mehl et al., arXiv:2010.07168), and r²SCAN makes that 0.13. So a metal's formation energy can be about 0.1 eV too high for each Sn atom, as our fit to measured intermetallics also finds, with a wide scatter. That changes its energy above competing phases only as far as elemental Sn is one of those competing phases.", "In our tests r²SCAN made most magnetic metals' net moments too large, a few by over half. A weak moment can be several times too large, and even a large one may not be real."]}, "notes": ["Grey tin, the reference for Sn, really lies about 0.02 eV per atom below white tin, the metal (Mehl et al., arXiv:2010.07168), and r²SCAN makes that 0.13. So a metal's formation energy can be about 0.1 eV too high for each Sn atom, as our fit to measured intermetallics also finds, with a wide scatter. That changes its energy above competing phases only as far as elemental Sn is one of those competing phases.", "In our tests r²SCAN made most magnetic metals' net moments too large, a few by over half. A weak moment can be several times too large, and even a large one may not be real."], "structure": {"cell": {"a": 6.206}, "sites": [["Mn", "4a", 0, 0, 0], ["Pt", "4c", 0.25, 0.25, 0.25], ["Sn", "4b", 0.5, 0.5, 0.5]], "relaxed_in": "r²SCAN", "starting_structure": "a measured one from the Crystallography Open Database", "before_relaxation": {"space_group": "F-43m", "cell": {"a": 6.263}, "sites": [["Mn", "4a", 0, 0, 0], ["Pt", "4c", 0.25, 0.25, 0.25], ["Sn", "4b", 0.5, 0.5, 0.5]]}}, "values": {"volume_Å3_per_atom": 19.92, "density_g_per_cm3": 10.25, "formation_energy_eV_per_atom": -0.551, "cohesive_energy_eV_per_atom": 4.61, "band_gap_eV": 0.0, "formation_energy_with_spin_orbit_eV_per_atom": -0.538, "band_gap_with_spin_orbit_eV": 0.0, "magnetic_order": "ferromagnetic", "net_spin_moment_μB_per_formula_unit": 3.96, "largest_atomic_spin_moment_μB": 4.08}, "measured": ["Measured at an unlisted temperature: a = 6.263 Å (Masumoto and Watanabe, Transactions of the Japan Institute of Metals, 1973; COD 1522488). The relaxed volume is 2.7% smaller."], "notes_on_the_results": {"notes": ["Relaxed MnPtSn: space group F-43m, 3 atoms in the primitive cell, 19.92 Å³ per atom, 10.25 g/cm³", "Neighbours: Mn has 4 Pt at 2.69 Å and 6 Sn at 3.10 Å. Pt has 4 Sn at 2.69 Å and 4 Mn at 2.69 Å. Sn has 4 Pt at 2.69 Å and 6 Mn at 3.10 Å.", "Formation energy: −0.551 eV per atom, from antiferromagnetic δ-Mn (space group Im-3m, lower in r²SCAN than its usual form), fcc Pt (space group Fm-3m) and grey Sn (space group Fd-3m).", "Magnetism: ferromagnetic, with a net moment of 3.96 μB per formula unit (μ₀M = 0.772 T). The moments within atomic spheres, whose radii are about 0.4 of each atom's shortest bond and so grow with it, are Mn 4.08, Pt 0.04, Sn −0.09 μB.", "This is the lowest state found from five collinear starts. On the structure relaxed from parallel spins, rougher runs with fewer k-points give the states these energies in meV per Mn, by the share of Mn–Mn pairs that are opposed: parallel, 0; 1/4 at 4.39 Å and half at 6.21 Å, +2.7; half at 4.39 Å and all at 6.21 Å, +38; 2/3 at 4.39 Å and none at 6.21 Å, +48. With each relaxed and with the full k-points, the best other state lies 8.2 meV per Mn higher. The best other state turns over less often than the simplest orders do, as with two layers up and two down, or unevenly, as with one spin in four. The lowest of those simplest orders lies at +33 meV per Mn with the full k-points. The list leaves out further states, from +56 up.", "Band gap (r²SCAN): none, so it is a metal. The density of states at the Fermi level, averaged over about 0.1 eV, is 0.56 per eV per atom. Its spin polarisation is 26%, in favour of the minority spin.", "In r²SCAN it is a metal with spin–orbit coupling and without it. The coupling lowers the density of states at the Fermi level by 0.02 per eV per atom, to 0.54.", "Spin moments in μB with the coupling (and without it, on the same k-mesh), started from the ground state's own along c: Mn 4.08 (4.09), net 3.95 (3.97) per formula unit. Orbital moments aren't counted.", "In r²SCAN the coupling raises the formation energy by 0.013 eV per atom, to −0.538."]}, "run_times": {"this_calculation": ["r²SCAN single point, 6 runs (spin-polarised): from 7 s (3 atoms, 6×6×6 k-mesh) to 24 s (12 atoms, 128 k-points, light settings) on 4 vCPUs (Intel Xeon), summing to 86 s.", "r²SCAN single point, 2 runs (spin-polarised): 17 s (6 atoms, 2,048 k-points) and 37 s (12 atoms, 1,024 k-points) on 16 vCPUs (Intel Xeon).", "r²SCAN relaxation (3 atoms, 9×9×9 k-mesh, spin-polarised, 4 steps): 18 s on 4 vCPUs (Intel Xeon).", "r²SCAN relaxation, 4 runs (spin-polarised): from 6 s (3 atoms, 15×15×15 k-mesh, 4 steps) to 17 s (12 atoms, 196 k-points, 4 steps) on 16 vCPUs, summing to 47 s.", "r²SCAN single point with band energies (3 atoms, 16×16×16 k-mesh, bands at 132 k-points, spin-polarised): 26 s on 4 vCPUs (Intel Xeon).", "r²SCAN single point with density of states (3 atoms, 13×13×13 k-mesh, spin-polarised): 15 s on 4 vCPUs (Intel Xeon).", "r²SCAN+SOC single point with density of states (3 atoms, 13×13×13 k-mesh): 4.3 min on 4 vCPUs (Intel Xeon).", "Together these used 54 vCPU-minutes."]}}